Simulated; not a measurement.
{"formula": "Ba6IrAg2Au", "space_group": "P2_1/c", "property": "orbital make-up of the electronic states", "method": {"name": "r²SCAN, with Löwdin's projections of the states", "program": "our DFT code", "known_error": "In our tests on 61 crystals, our DFT code and VASP agreed within 0.05 eV on a centre and 1 point on a share nine times in ten, but another choice of orbitals often changes a share by 10 to 60% of itself, and typically moves a centre by 0.1 eV, or by 0.3 for an early metal's d and 0.7 for a metal's p."}, "notes": ["Our DFT code projects the states on free atoms' orbitals, made orthogonal by Löwdin's method, and our own script averages over energy, so counts and shares are approximate.", "A shell's centre is the mean energy of the middle 80% of its filled states, over all its element's atoms, and its marks are the means around their 10% and 90% points. Its count includes its share of the bonds, so a formally empty shell has one too.", "Energies are from the Fermi level, and states are counted down to −12 eV, or −17 for Ba 5p. A shell may have gaps between its marks, so its centre is a mean and needn't be a level. Weight in a distant band can pull a mark far out, and the centre too.", "Densities of states are of both spins, and are converged to about 5%, except beside narrow peaks and in dips. Those at the Fermi level are averaged over about 0.1 eV, so beside a steep edge they take in its tail.", "The rest of the states lies in shells that aren't named, such as most elements' outer s, or in no orbital, as between the atoms. Most metals' empty p shells aren't projected on, so their neighbours' counts and shares take in part of that weight.", "The empty d shell of Ba is projected on for the shares, and not for the counts.", "The d shell of Ba is wide enough to take in part of the neighbours' states, so its weight at the Fermi level can be too high.", "These states are calculated without spin–orbit coupling, which would split Au 5d, Ba 5p and Ir 5d."], "values": {"filled_shells": {"Ba 5p": {"electrons_per_atom": 6.0, "centre_eV": -14.2, "lower_mark_eV": -14.4, "upper_mark_eV": -14.0}, "Ir 5d": {"electrons_per_atom": 8.9, "centre_eV": -1.94, "lower_mark_eV": -2.1, "upper_mark_eV": -1.7}, "Ag 4d": {"electrons_per_atom": 9.9, "centre_eV": -4.74, "lower_mark_eV": -4.8, "upper_mark_eV": -4.7}, "Au 5d": {"electrons_per_atom": 9.9, "centre_eV": -4.75, "lower_mark_eV": -4.8, "upper_mark_eV": -4.7}}, "states_at_the_fermi_level_per_eV_per_atom": 0.58, "mean_states_per_eV_per_atom_in_ranges_from_the_fermi_level": {"−1.5 to 0 eV": 0.4, "−0.3 to 0 eV": 0.65, "0 to 0.3 eV": 0.58, "0 to 1.5 eV": 1.14}, "shares_at_the_fermi_level_percent": {"Ba 5d": 61, "Ir 5d": 2, "the rest": 36}, "states_at_the_fermi_level_per_eV_per_atom_of_its_element": {"Ba 5d": 0.59, "Ir 5d": 0.13, "Ag 4d": 0.014, "Au 5d": 0.02}}, "structure": {"cell": {"a": 7.953, "b": 8.794, "c": 14.075, "beta": 123.03}, "sites": [["Ba", "4e", 0.1053, 0.0407, 0.2401], ["Ba", "4e", 0.231, 0.6975, 0.0659], ["Ba", "4e", 0.3738, 0.1731, 0.0615], ["Ir", "2a", 0, 0, 0], ["Ag", "4e", 0.3024, 0.1044, 0.7544], ["Au", "2d", 0.5, 0, 0.5]], "relaxed_in": "r²SCAN", "starting_structure": "a calculated one from the Alexandria database"}, "ground_state": {"method": "r²SCAN", "program": "our DFT code", "energy_above_hull_meV_per_atom": 19, "magnetic_order": "none"}, "notes_on_the_results": {"notes": ["Within 1.5 eV of the Fermi level the density of states, per eV and atom and averaged over about 0.1 eV, is highest (1.70) at the upper end of that range. Unaveraged, it is under 0.002, as in a gap or a very light band, from about −1.57 to −1.02 eV."]}, "run_times": {"this_property": ["Our DFT code, r²SCAN single point with density of states, 2 runs (20 atoms, 60 k-points, 432-point k-mesh for the density of states): 3.9 to 4.5 min each on 16 vCPUs (Intel Xeon).", "Of these, the runs added for the analysis of the shells (methods run: r²SCAN) used 73 vCPU-minutes.", "Of these, the runs added for the analysis of the Fermi level (methods run: r²SCAN) used 63 vCPU-minutes.", "A calculation may also rest on runs that weren't added for it."]}}